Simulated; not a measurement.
{"formula": "ZrNi2P2", "space_group": "I4/mmm", "property": "electric field gradients and quadrupole couplings", "method": {"name": "r²SCAN", "program": "our DFT code", "known_error": "In our tests on 74 crystals, 83 quadrupole couplings of various elements lay typically 10% from the measured ones, and within 25% four times in five, though small ones can be far off."}, "notes": ["The gradients are for atoms at rest. Vzz is the tensor's principal value of largest size. A coupling is the size of eQVzz/h, for the isotope's tabulated quadrupole moment Q (Stone, IAEA, INDC(NDS)-0833, 2021).", "The gradient at Ni is less sure than the known error says. In our repeats of gradients over 0.3 × 10²¹ V/m² that passed our other checks, our DFT code's and VASP's sizes differed by over a quarter at 17 of 48 sites of Ni and 12 of 44 of Ir, against 4% of all others.", "The remaining notes are on the crystal's structure and ground state.", "A real form can lie above another if it is made at high pressure or temperature. DFT can also misrank two forms, as r²SCAN puts rutile above anatase, and hcp Co above bcc."], "caution": "Some of these results are doubtful; see the notes after them.", "values": {"sites": {"Zr": {"Vzz_1e21_V_per_m2": -2.2, "asymmetry": 0.0, "isotope": "91Zr", "quadrupole_coupling_size_MHz": 9.38, "highest_NQR_line_MHz": 2.81}, "Ni": {"Vzz_1e21_V_per_m2": 1.6, "asymmetry": 0.0, "Vzz_axis": "along c", "isotope": "61Ni", "quadrupole_coupling_size_MHz": 6.26, "highest_NQR_line_MHz": 3.13}, "P": {"Vzz_1e21_V_per_m2": 5.83, "asymmetry": 0.0}}}, "structure": {"cell": {"a": 3.695, "c": 9.447}, "sites": [["Zr", "2a", 0, 0, 0], ["Ni", "4d", 0, 0.5, 0.25], ["P", "4e", 0, 0, 0.3813]], "relaxed_in": "r²SCAN", "starting_structure": "a calculated one from the Materials Project"}, "ground_state": {"method": "r²SCAN", "program": "our DFT code", "energy_above_hull_meV_per_atom": 101, "magnetic_order": "none"}, "notes_on_the_results": {"notes": ["By Löwdin's projections, Ni's d orbitals hold 8.95 electrons, and dxy + dx²−y² − (dxz + dyz)/2 − dz² is +0.05, with z along the axis of Vzz. These counts move charge from anions to cations, so they compare only between sites with like neighbours, and to about 0.03 electron. A positive imbalance makes Vzz more positive, but uneven p orbitals, which aren't counted, often outweigh it.", "At Zr and P, a coarser mesh of k-points may change the gradient by up to a quarter, or by 0.04 × 10²¹ V/m² where it is small.", "The remaining notes are on the crystal's structure and ground state.", "Another structure of this formula, one from Alexandria in space group P-3m1, lies 92 meV per atom below the crystal."]}, "run_times": {"this_property": ["Our DFT code, r²SCAN single point with electric field gradients, 2 runs (5 atoms): 10 s (3,087 k-points) and 18 s (6,561 k-points) on 4 vCPUs (AMD EPYC).", "Our DFT code, r²SCAN single point (5 atoms, 1,600 k-points): 12 s on 4 vCPUs (AMD EPYC).", "Together these used 2.7 vCPU-minutes."]}}